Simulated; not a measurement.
{"formula": "CaBiO3", "space_group": "R3", "property": "lattice thermal conductivity", "of": {"temperature_K": 300}, "method": {"name": "the phonons' Boltzmann equation with three-phonon, four-phonon and isotope scattering, and wave-like tunnelling between branches, on forces from r²SCAN", "program": "The DFT code, phono3py 4.13 and FourPhonon 1.3, with our own scripts for the force constants", "known_error": "In our test of r²SCAN near 300 K on 44 crystals that are bonded in three dimensions, it lay typically 13% above single crystals' measured values and 50% above polycrystals', and one in ten was off by a factor of 2."}, "notes": ["The crystal is taken as perfectly ordered, and any mixing of its elements on one kind of site, as in a solid solution, would usually lower the conductivity, and greatly if their masses differ widely.", "The conductivity is a mean over directions, for the perfect lattice as it is at 0 K, whether or not that survives to this temperature.", "The force constants were fitted to the forces in 142 randomly displaced supercells, with Born charges found by perturbation theory with r²SCAN.", "The strongest bonds set the cubic forces' share, which says little of a loosely held atom.", "The carriers' medians are weighted by the heat that each mode carries, and that of the free path needn't be the product of the other two. These medians follow whichever modes still carry the heat, so more scattering can raise them.", "Branches are counted from the lowest at each wavevector.", "The phonons' mesh has 1,089 wavevectors, and a listed mode's share of the heat is that of all its equivalent wavevectors together. The modes nearest Γ also stand for the longer waves that the mesh misses, so their shares, and those of the lowest frequencies, depend on the mesh.", "Tunnelling between branches is in the conductivity, and is left out of the shares of the heat and of the medians.", "An element's sites are numbered in the order in which the structure lists them.", "Wavevectors q are in the reciprocal axes of the conventional cell.", "The vibrations are calculated without spin–orbit coupling, which can shift them with such heavy atoms.", "The remaining notes are on the crystal's structure and ground state.", "The gap in r²SCAN is typically 20 to 30% too narrow, by our tests."], "structure": {"cell": {"a": 5.818, "c": 15.287}, "sites": [["Ca", "3a", 0, 0, 0], ["Ca", "3a", 0, 0, 0.494], ["Bi", "3a", 0, 0, 0.2181], ["Bi", "3a", 0, 0, 0.7081], ["O", "9b", 0.0443, 0.7081, 0.7734], ["O", "9b", 0.0612, 0.3761, 0.2813]], "relaxed_in": "r²SCAN", "starting_structure": "a calculated one from the Alexandria database"}, "values": {"conductivity_W_per_m_K": 3.8, "conductivity_by_axis_W_per_m_K": {"a": 4.1, "b": 4.1, "c": 3.3}, "isotopically_pure_conductivity_W_per_m_K": 3.8, "conductivity_in_100_nm_grains_W_per_m_K": 2.5, "conductivity_by_axis_within_one_100_nm_grain_W_per_m_K": {"a": 2.7, "b": 2.7, "c": 2.2}, "frequency_below_which_heat_is_carried_in_100_nm_grains_cm-1": {"50%": 56, "90%": 183}, "percent_of_heat_by_the_lowest_three_branches_in_100_nm_grains": 80, "lattice_thermal_diffusivity_mm2_per_s": 1.6, "isochoric_heat_capacity_MJ_per_m3_K": 2.34, "heat_carriers": {"median_free_path_nm": 51, "median_speed_km_per_s": 2.4, "median_lifetime_ps": 17, "percent_of_heat_capacity_that_carries_half_the_heat": 0.54}, "frequency_below_which_heat_is_carried_cm-1": {"50%": 47, "90%": 104}, "percent_of_heat_by_frequency_cm-1": {"0 to 25": 13, "25 to 50": 43, "50 to 75": 26, "75 to 100": 7, "100 to 125": 3, "125 to 150": 0, "150 to 175": 1, "175 to 200": 1, "200 to 225": 1, "over 225": 4}, "percent_of_heat_by_branch": {"1": 27, "2": 30, "3": 30, "4": 2, "5": 2, "6": 2, "7 to 30": 8}, "modes_that_carry_the_most_heat": [{"branch": 3, "at": "q = (1/11, 0, 0)", "equivalent_wavevectors": 6, "frequency_cm-1": 33, "speed_km_per_s": 5.3, "lifetime_ps": 42, "percent_of_heat": 8.2}, {"branch": 1, "at": "q = (1/11, 0, 0)", "equivalent_wavevectors": 6, "frequency_cm-1": 15, "speed_km_per_s": 2.6, "lifetime_ps": 78, "percent_of_heat": 3.6}, {"branch": 3, "at": "q = (1/11, 0, 1/3)", "equivalent_wavevectors": 6, "frequency_cm-1": 48, "speed_km_per_s": 4.8, "lifetime_ps": 19, "percent_of_heat": 3.2}, {"branch": 2, "at": "q = (1/11, 0, 0)", "equivalent_wavevectors": 6, "frequency_cm-1": 18, "speed_km_per_s": 3.0, "lifetime_ps": 50, "percent_of_heat": 3.1}, {"branch": 2, "at": "q = (0, 1/11, 1/3)", "equivalent_wavevectors": 6, "frequency_cm-1": 27, "speed_km_per_s": 2.8, "lifetime_ps": 48, "percent_of_heat": 2.9}, {"branch": 3, "at": "q = (0, 0, 1/3)", "equivalent_wavevectors": 2, "frequency_cm-1": 34, "speed_km_per_s": 4.4, "lifetime_ps": 42, "percent_of_heat": 2.7}, {"branch": 3, "at": "q = (0, 1/11, 1/3)", "equivalent_wavevectors": 6, "frequency_cm-1": 47, "speed_km_per_s": 4.7, "lifetime_ps": 17, "percent_of_heat": 2.7}, {"branch": 1, "at": "q = (0, 1/11, 1/3)", "equivalent_wavevectors": 6, "frequency_cm-1": 23, "speed_km_per_s": 2.4, "lifetime_ps": 61, "percent_of_heat": 2.7}], "heat_capacity_weighted_anharmonic_linewidth_percent_of_frequency": 2.9, "cubic_forces_at_classical_thermal_displacements_percent_of_harmonic": 19, "four_phonon_percent_of_heat_carrying_phonons_scattering": 6, "tunnelling_percent_of_conductivity": 9}, "ground_state": {"method": "r²SCAN", "program": "dft", "energy_above_hull_meV_per_atom": 20, "magnetic_order": "none"}, "notes_on_the_results": {"notes": ["The conductivity would be 6% higher without four-phonon scattering, and unchanged in the relaxation-time approximation.", "Our own correction for the longest sound waves, which phono3py's mesh samples poorly, gives 13% of the conductivity.", "The grains' walls are taken to scatter every phonon. The conductivity in grains includes 0.34 W/(m K) of tunnelling, which was calculated again with the walls' scattering added to the modes' widths. The values by axis within one grain include tunnelling.", "Tunnelling isn't calculated again for the mean values without four-phonon scattering and with one isotope of each element, but is held at 0.34 W/(m K).", "By the fitted force constants, the lowest optical mode at Γ is 113 cm⁻¹, moving the atoms mostly along c, with 78% of its kinetic energy on Bi (55% on Bi1 and 23% on Bi2), 11% on O and 11% on Ca; and the lowest mode of the waves that double the cell, at q = (1/2, 0, 1/2), is 64 cm⁻¹, with 67% of its kinetic energy on Bi (53% on Bi1 and 14% on Bi2), 21% on O (14% on O2) and 12% on Ca. A mode can be low because its atoms are heavy, so these shares needn't show which atom is held most loosely.", "A separate calculation of its harmonic spectrum, by frozen waves, found no imaginary mode at its own wavevectors.", "The remaining notes are on the crystal's structure and ground state.", "The crystal lies 20 meV per atom above another structure of this formula, one from OQMD in space group R3 too but with its atoms arranged differently."]}, "run_times": {"this_property": ["Drawing of randomly displaced supercells: 2 s on 4 vCPUs (AMD EPYC).", "r²SCAN single point, 88 runs: from 6 s (40 atoms, 12 k-points) to 24 s (50 atoms, 3×3×3 k-mesh) on 16 vCPUs, summing to 15 min.", "r²SCAN single point, 58 runs: from 11 s (30 atoms, 12 k-points) to 24 s (40 atoms, 9 k-points) on 4 vCPUs (AMD EPYC), summing to 17 min.", "r²SCAN DFPT permittivity and Born charges with their ground state (10 atoms, 100 k-points, further k-points of its own for the field's response): 16 s on 16 vCPUs (AMD EPYC).", "phono3py and FourPhonon, phonon Boltzmann transport with three-phonon scattering and randomly sampled four-phonon processes, after a fit of force constants to given forces (10 atoms, 1,089 three-phonon q-points): 6.3 min on 16 vCPUs (AMD EPYC).", "Together these used 6.9 vCPU-hours."]}}